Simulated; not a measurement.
{"formula": "C7H3AsF8N4S3", "space_group": "P-1", "property": "electric field gradients and quadrupole couplings", "method": {"name": "r²SCAN+rVV10", "program": "dft", "known_error": "In our tests on 74 crystals, 83 quadrupole couplings of various elements lay typically 10% from the measured ones, and within 25% four times in five, though small ones can be far off."}, "notes": ["The gradients are for atoms at rest. Vzz is the tensor's principal value of largest size. A coupling is the size of eQVzz/h, for the isotope's tabulated quadrupole moment Q (Stone, IAEA, INDC(NDS)-0833, 2021). A site's number counts its element's sites in the structure's order.", "Our tests had no ²H, and no ¹⁴N in a molecule. Where water or a CH₃, NH₃ or NH₄ group turns, a measured coupling is an average, and can be far smaller."], "caution": "The crystal's structure or ground state is in some doubt; see the notes after the results.", "values": {"sites": {"C1": {"Vzz_1e21_V_per_m2": 2.07, "asymmetry": 0.32}, "C2": {"Vzz_1e21_V_per_m2": -4.15, "asymmetry": 0.76}, "C3": {"Vzz_1e21_V_per_m2": 3.49, "asymmetry": 0.05}, "C4": {"Vzz_1e21_V_per_m2": -0.91, "asymmetry": 0.07}, "C5": {"Vzz_1e21_V_per_m2": -2.02, "asymmetry": 0.46}, "C6": {"Vzz_1e21_V_per_m2": 2.08, "asymmetry": 0.29}, "C7": {"Vzz_1e21_V_per_m2": -4.15, "asymmetry": 0.75}, "H1": {"Vzz_1e21_V_per_m2": 2.91, "asymmetry": 0.06, "isotope": "2H", "quadrupole_coupling_size_MHz": 0.201, "highest_NQR_line_MHz": 0.154}, "H2": {"Vzz_1e21_V_per_m2": 2.85, "asymmetry": 0.04, "isotope": "2H", "quadrupole_coupling_size_MHz": 0.197, "highest_NQR_line_MHz": 0.149}, "H3": {"Vzz_1e21_V_per_m2": 2.89, "asymmetry": 0.07, "isotope": "2H", "quadrupole_coupling_size_MHz": 0.2, "highest_NQR_line_MHz": 0.153}, "As": {"Vzz_1e21_V_per_m2": 1.13, "asymmetry": 0.79, "Vzz_axis": "towards a neighbouring F", "isotope": "75As", "quadrupole_coupling_size_MHz": 8.47, "highest_NQR_line_MHz": 4.66}, "N1": {"Vzz_1e21_V_per_m2": -8.45, "asymmetry": 0.18, "isotope": "14N", "quadrupole_coupling_size_MHz": 4.18, "highest_NQR_line_MHz": 3.32}, "N2": {"Vzz_1e21_V_per_m2": -8.09, "asymmetry": 0.26, "isotope": "14N", "quadrupole_coupling_size_MHz": 4.0, "highest_NQR_line_MHz": 3.26}, "N3": {"Vzz_1e21_V_per_m2": -8.74, "asymmetry": 0.2, "isotope": "14N", "quadrupole_coupling_size_MHz": 4.32, "highest_NQR_line_MHz": 3.45}, "N4": {"Vzz_1e21_V_per_m2": -7.44, "asymmetry": 0.27, "isotope": "14N", "quadrupole_coupling_size_MHz": 3.68, "highest_NQR_line_MHz": 3.0}, "S1": {"Vzz_1e21_V_per_m2": 16.7, "asymmetry": 0.15, "isotope": "33S", "quadrupole_coupling_size_MHz": 28.1, "highest_NQR_line_MHz": 14.1}, "S2": {"Vzz_1e21_V_per_m2": 17.3, "asymmetry": 0.14, "isotope": "33S", "quadrupole_coupling_size_MHz": 29.0, "highest_NQR_line_MHz": 14.5}, "S3": {"Vzz_1e21_V_per_m2": 16.4, "asymmetry": 0.19, "isotope": "33S", "quadrupole_coupling_size_MHz": 27.5, "highest_NQR_line_MHz": 13.8}, "F1": {"Vzz_1e21_V_per_m2": 19.5, "asymmetry": 0.03}, "F2": {"Vzz_1e21_V_per_m2": 27.9, "asymmetry": 0.21}, "F3": {"Vzz_1e21_V_per_m2": 19.1, "asymmetry": 0.02}, "F4": {"Vzz_1e21_V_per_m2": 19.6, "asymmetry": 0.02}, "F5": {"Vzz_1e21_V_per_m2": 19.5, "asymmetry": 0.04}, "F6": {"Vzz_1e21_V_per_m2": 19.0, "asymmetry": 0.02}, "F7": {"Vzz_1e21_V_per_m2": 19.3, "asymmetry": 0.03}, "F8": {"Vzz_1e21_V_per_m2": 27.7, "asymmetry": 0.2}}}, "structure": {"cell": {"a": 6.501, "b": 7.825, "c": 14.146, "alpha": 84.61, "beta": 83.39, "gamma": 67.32}, "sites": [["C", "2i", -0.0106, 0.2197, 0.4601], ["C", "2i", 0.0159, 0.2144, 0.5558], ["C", "2i", 0.1379, 0.2661, 0.3943], ["C", "2i", 0.1869, 0.252, 0.5895], ["C", "2i", 0.2149, 0.2444, 0.6918], ["C", "2i", 0.3088, 0.3086, 0.4238], ["C", "2i", 0.3295, 0.3004, 0.5202], ["H", "2i", 0.1442, 0.813, 0.5621], ["H", "2i", 0.1191, 0.2706, 0.3189], ["H", "2i", 0.422, 0.3501, 0.3737], ["As", "2i", 0.272, 0.7443, 0.828], ["N", "2i", 0.0288, 0.3195, 0.7477], ["N", "2i", 0.083, 0.3283, 0.9355], ["N", "2i", 0.423, 0.161, 0.7154], ["N", "2i", 0.4747, 0.8418, 0.1019], ["S", "2i", 0.0674, 0.6353, 0.1487], ["S", "2i", 0.3212, 0.2539, 0.9715], ["S", "2i", 0.4084, 0.8952, 0.2092], ["F", "2i", -0.0017, 0.7578, 0.8548], ["F", "2i", 0.1229, 0.8346, 0.3806], ["F", "2i", 0.2044, 0.9569, 0.878], ["F", "2i", 0.2012, 0.8588, 0.7183], ["F", "2i", 0.3445, 0.631, 0.938], ["F", "2i", 0.3409, 0.5308, 0.7786], ["F", "2i", 0.454, 0.2699, 0.1995], ["F", "2i", 0.4867, 0.3483, 0.5499]], "relaxed_in": "r²SCAN+rVV10", "starting_structure": "a measured one from the Crystallography Open Database"}, "ground_state": {"method": "r²SCAN+rVV10", "program": "dft", "energy_above_hull_meV_per_atom": 275, "magnetic_order": "none"}, "notes_on_the_results": {"notes": ["By Löwdin's projections, As's p orbital along the axis of Vzz holds 0.56 electrons, and the two across it 0.56 each on average. These counts move charge from anions to cations, so they compare only between sites with like neighbours, and to about 0.03 electron. In our tests an imbalance of under 0.2 electron followed the gradient poorly.", "The remaining notes are on the crystal's structure and ground state.", "Its volume ends 5% smaller than in the measured structure from which it began. The calculation leaves out thermal and zero-point expansion.", "In our tests on crystals of molecules, so narrow a gap in r²SCAN+rVV10 was typically 25 to 40% narrower than HSE06's, which may itself be too narrow."]}, "run_times": {"this_property": ["r²SCAN+rVV10 single point with electric field gradients (52 atoms, 72 k-points): 29 s on 16 vCPUs (AMD EPYC).", "r²SCAN+rVV10 single point (52 atoms, 72 k-points): 42 s on 16 vCPUs (AMD EPYC).", "Together these used 19 vCPU-minutes."]}}